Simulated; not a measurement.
{"formula": "Zr2OsPdSb2", "space_group": "I-42d", "property": "relaxed structure and formation energy", "method": {"name": "r²SCAN", "program": "dft", "known_error": "On compounds other than oxides and halides in our tests, it missed measured formation enthalpies by 0.06 eV per atom and volumes by 1.6% on average. Its competing phases and elements may have used any of our builds. Put on one zero, their energies agreed within 0.13 meV per atom in nine of ten, but about one magnetic run in fifty ended in another state."}, "notes": ["A learned potential took the relaxation's first steps, and DFT finished it. No distortion of lower symmetry was looked for, except any that an order of spins or orbitals brings, so the crystal may be unstable against one.", "The values with spin–orbit coupling rest on a further run, with no atom moved. All the others leave it out.", "The hull is built from a list of measured and predicted phases of these elements, in the same method. Most of those were relaxed by a learned potential and then loosely by DFT, which in a few left the potential's cell as it was.", "In our tests the cohesive energies of 22 transition metals missed by 0.4 eV per atom on average, and a compound carries its elements' errors in proportion.", "Our list of phases has no other structure of this formula, so none was compared."], "caution": "Some of these results are doubtful; see the notes after them.", "values": {"formation_energy_eV_per_atom": -0.822, "energy_above_hull_meV_per_atom": 0, "cohesive_energy_eV_per_atom": 5.6, "band_gap_eV": 1.03, "gap_is_direct": false, "least_direct_gap_eV": 1.27, "density_g_per_cm3": 9.38, "volume_Å3_per_atom": 21.32, "magnetic_order": "none", "formation_energy_with_spin_orbit_eV_per_atom": -0.814, "band_gap_with_spin_orbit_eV": 0.96, "least_direct_gap_with_spin_orbit_eV": 1.19, "dimensions_of_bonding": 3, "is_polar": false, "nearest_neighbours_Å": {"Os–Sb": 2.72, "Zr–Os": 2.74, "Zr–Pd": 2.76}, "neighbours": {"Zr": "2 Os at 2.74 Å, 2 Pd at 2.76 Å and 6 Sb at 3.12 to 3.24 Å", "Os": "4 Sb at 2.72 Å and 4 Zr at 2.74 Å", "Pd": "4 Zr at 2.76 Å and 4 Sb at 2.77 Å", "Sb": "2 Os at 2.72 Å, 2 Pd at 2.77 Å and 6 Zr at 3.12 to 3.24 Å"}, "lowest_mixture_of_other_formulas": [{"formula": "Zr3Pd4Sb4", "space_group": "I-42m", "share_of_atoms": 0.458, "formation_energy_eV_per_atom": -0.832, "structure_is_from": "OQMD"}, {"formula": "ZrSb", "space_group": "Cmcm", "share_of_atoms": 0.333, "formation_energy_eV_per_atom": -0.814, "structure_is_from": "the Materials Project"}, {"formula": "ZrOs2", "space_group": "P6_3/mmc", "share_of_atoms": 0.125, "formation_energy_eV_per_atom": -0.427, "structure_is_from": "the Materials Project"}, {"formula": "Os", "share_of_atoms": 0.083}], "energy_above_that_mixture_meV_per_atom": -116}, "structure": {"cell": {"a": 6.352, "c": 12.684}, "sites": [["Zr", "8d", 0.2471, 0.25, 0.125], ["Os", "4a", 0, 0, 0], ["Pd", "4b", 0, 0, 0.5], ["Sb", "8d", 0.7566, 0.25, 0.125]], "relaxed_in": "r²SCAN", "before_relaxation": {"source": "a calculated one from the Open Quantum Materials Database", "space_group": "I-42d", "cell": {"a": 6.38, "c": 12.738}, "sites": [["Zr", "8d", 0.2469, 0.25, 0.125], ["Os", "4a", 0, 0, 0], ["Pd", "4b", 0, 0, 0.5], ["Sb", "8d", 0.7561, 0.25, 0.125]]}}, "notes_on_the_results": {"notes": ["The formation energy is relative to ω-Zr (lower in r²SCAN than its usual form), hcp Os, fcc Pd (ferromagnetic in r²SCAN, unlike the real metal; the moments lower that metal by about 10 meV per Pd atom) and rhombohedral Sb.", "The relaxed crystal is itself among the listed phases, one from OQMD.", "No moments survive from a start with parallel spins.", "The band gap is indirect, from the zone-boundary point k = (0.5, 0.5, 0) to a point near k = (0, 0, 0.68). The least direct gap lies at a point near k = (0.09, 0, 0.32). Here k is in the reciprocal axes of the conventional cell.", "Without spin–orbit coupling, a narrow gap in r²SCAN of a compound of Sb, Te, Hg or Tl can be too wide as well as too narrow."]}, "run_times": {"relaxation_and_ground_state": ["The learned potential PET-MAD, first guess at the structure, which DFT may not use (12 atoms): 15 s on 4 vCPUs (AMD EPYC).", "r²SCAN single point, 3 runs (12 atoms): from 5 s (3×3×3 k-mesh) to 33 s (147 k-points) on 4 vCPUs, summing to 48 s.", "r²SCAN relaxation (12 atoms, 36 k-points, 5 steps): 37 s on 4 vCPUs (Intel Xeon).", "r²SCAN single point with band energies, 5 runs (12 atoms, 36 k-points): from 11 s (bands at 25 k-points) to 44 s (bands at 40 k-points) on 4 vCPUs, summing to 2.0 min.", "r²SCAN+SOC single point with band energies (12 atoms, 3×3×3 k-mesh, bands at 11 k-points): 16 s on 16 vCPUs (Intel Xeon).", "Together these used 19 vCPU-minutes."]}}